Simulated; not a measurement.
{"formula": "Bi12TiO20", "space_group": "I23", "property": "relaxed structure and ground state", "method": {"name": "revPBE", "program": "dft", "in_general": "The crystal is relaxed with density functional theory in a plane-wave PAW code, using revPBE, a GGA functional, with spin. DFT starts from a learned potential's guess (PET-MAD or PET-OMat) where that lies near the starting structure, and from the starting structure too where the guess goes far. A few collinear magnetic orders are tried wherever a moment survives, and the relaxation keeps the starting symmetry unless such an order lowers it. All this is at 0 K, for perfectly ordered crystals, without zero-point energy, spin–orbit coupling, a Hubbard U or long-range dispersion forces.", "caveats": ["Spin–orbit coupling, which is left out, may narrow this gap. In our tests on 266 insulators with bismuth, pooled over methods from PBE and r²SCAN to hybrids and G₀W₀, it took 0.45 eV off the gap in the median, and up to 1.7."]}, "structure": {"cell": {"a": 10.482}, "sites": [["Bi", "24f", 0.0177, 0.1794, 0.3175], ["Ti", "2a", 0, 0, 0], ["O", "8c", 0.194, 0.194, 0.194], ["O", "8c", 0.398, 0.398, 0.398], ["O", "24f", 0.0112, 0.3682, 0.742]], "relaxed_in": "revPBE", "starting_structure": "a calculated one from the Materials Project", "before_relaxation": {"space_group": "I23", "cell": {"a": 10.18}, "sites": [["Bi", "24f", 0.0148, 0.1766, 0.3195], ["Ti", "2a", 0, 0, 0], ["O", "8c", 0.1941, 0.1941, 0.1941], ["O", "8c", 0.3961, 0.3961, 0.3961], ["O", "24f", 0.0114, 0.3679, 0.7515]]}}, "values": {"volume_Å3_per_atom": 17.45, "density_g_per_cm3": 8.29, "formation_energy_eV_per_atom": -1.24, "band_gap_eV": 2.56, "least_direct_gap_eV": 2.86, "magnetic_order": "none"}, "notes_on_the_results": {"notes": ["Relaxed Bi₁₂TiO₂₀: space group I23, 33 atoms in the primitive cell, 17.45 Å³ per atom, 8.29 g/cm³", "Neighbours: Bi has 5 O (3 at 2.10 to 2.26 and 2 at 2.65 to 2.71 Å). Ti has 4 O at 1.85 Å [TiO₄ tetrahedron]. O1 has 3 Bi at 2.26 Å. O2 has 1 Ti at 1.85 Å and 3 Bi at 2.71 Å. O3 has 3 Bi (1 at 2.10, 1 at 2.25 and 1 at 2.65 Å, the nearest two 122° apart). The shortest Bi–Bi distance is 3.78 Å and Bi–Ti 3.83 Å.", "Formation energy: −1.240 eV per atom, from rhombohedral Bi (space group R-3m), hcp Ti (space group P6_3/mmc) and O₂ molecules.", "Magnetism: no moments survive from a start with parallel spins.", "Band gap (revPBE): 2.56 eV, indirect, from Γ to H. The least direct gap is 2.86 eV, at a point near k = (0.53, 0, 0). Spin–orbit coupling, which is left out, may narrow this gap. In our tests on 266 insulators with bismuth, pooled over methods from PBE and r²SCAN to hybrids and G₀W₀, it took 0.45 eV off the gap in the median, and up to 1.7. Here k is in the reciprocal axes of the conventional cell."]}, "run_times": {"this_calculation": ["The learned potential PET-MAD, first guess at the structure, which DFT may not use (33 atoms): 13 s on 4 vCPUs (AMD EPYC).", "revPBE single point (33 atoms, 3×3×3 k-mesh, spin-polarised): 64 s on 4 vCPUs (AMD EPYC).", "revPBE relaxation (33 atoms, 3×3×3 k-mesh, 13 steps): 2.5 min on 4 vCPUs (AMD EPYC).", "revPBE relaxation (33 atoms, 4×4×4 k-mesh, 2 steps): 18 s on 16 vCPUs (AMD EPYC).", "revPBE single point with band energies, 2 runs (33 atoms, 3×3×3 k-mesh): 23 s (bands at 33 k-points) and 48 s (bands at 25 k-points) on 16 vCPUs.", "Together these used 39 vCPU-minutes."]}}